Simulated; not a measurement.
{"formula": "Na2Ni2FeO6", "space_group": "C2/m", "property": "band gap", "method": {"name": "HSE06, without phonons or spin–orbit coupling", "program": "dft", "known_error": "In our tests on 44 magnetic insulators of 3d metals, HSE06 missed the measured gap, mostly an edge of absorption, by 0.7 eV on average, and was usually too wide."}, "notes": ["Whether the gap is direct is judged in the zone of the magnetic cell, which is twice as large as the crystal's primitive cell and folds its bands.", "The remaining notes are on the crystal's structure and ground state.", "r²SCAN+U can choose the wrong magnetic order, or give one to a crystal that really has none."], "caution": "The crystal's structure or ground state is in some doubt; see the notes after the results.", "values": {"band_gap_eV": 2.26, "gap_type": "indirect", "least_direct_gap_eV": 2.3, "sizes_of_the_largest_moments_within_atomic_spheres_μB": {"Fe": 3.27, "Ni": 0.9, "O": 0.16}}, "structure": {"cell": {"a": 5.288, "b": 8.338, "c": 5.751, "beta": 110.55}, "sites": [["Na", "4g", 0, 0.175, 0], ["Ni", "4h", 0, 0.3352, 0.5], ["Fe", "2c", 0, 0, 0.5], ["O", "4i", 0.2802, 0, 0.3089], ["O", "8j", 0.2093, 0.1656, 0.6896]], "relaxed_in": "r²SCAN+U (U = 2.4 eV on Ni and 2.5 eV on Fe)", "starting_structure": "a calculated one from the Open Quantum Materials Database"}, "ground_state": {"method": "r²SCAN+U", "program": "dft", "energy_above_hull_meV_per_atom": 28, "band_gap_eV": 0.99, "magnetic_order": "antiferromagnetic", "kind_of_order_is_decided_in_this_method": false}, "notes_on_the_results": {"notes": ["The remaining notes are on the crystal's structure and ground state.", "The magnetic order is undecided, since the lowest states are too close to rank with confidence.", "The gap depends on the order: in r²SCAN+U and on the same k-points, another state, with a net moment of 2.0 μB per formula unit, has a gap that is 0.12 eV narrower."]}, "run_times": {"this_property": ["HSE06 single point with band energies (22 atoms, 30 k-points, bands at 7 k-points, spin-polarised): 91 s on 16 vCPUs (Intel Xeon)."]}}